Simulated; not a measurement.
{"material": "TiAl₂ on CdZnTe₂(001)", "family": "metallic compounds on III–V and II–VI semiconductors", "design": {"semiconductor": "CdZnTe2", "face": "(001)", "contact": "TiAl2"}, "name": "TiAl₂ on CdZnTe₂(001)", "semiconductor": "CdZnTe2", "semiconductor_face": "(001)", "contact": "TiAl2", "contact_structure": "relaxed from COD 1528043", "contact_space_group": "Cmmm", "spin": "none, so any magnetic order is left out", "terminating_element": null, "segregated_element": null, "method": "Periodic cells of alternating semiconductor and contact, each with two interfaces and its own orientation of the contact, which takes the strain. The learned potential PET-MAD chose each cell's endings and arrangement. Our DFT code then relaxed all but the semiconductor's middle in r²SCAN (PAW, 480 eV). A barrier joins r²SCAN's Fermi level to the bulk's HSE06 band edges through the electrostatic potential in that middle, with spin–orbit coupling in the valence edge. It and the interface energy are means of the cell's two interfaces. The interface energy is against the bulk semiconductor and the strained contact, whose strain energy is the learned potential's, at the chemical potentials given, which are in the middle of any range that is left free, and against the pure element for any added atoms. That with no reservoir has each cell at the potentials that favour it least, of those that the two crystals allow with the difference between the two mixed elements held as given. A relaxation has settled once its forces are under 0.12 eV/Å and the next step promises under 0.03 eV, or once they are under 0.35 eV/Å and two steps have gained under 0.03 eV.", "check_against_measurements": {"summary": "This method failed its comparison with measurements on such contacts. Against 47 published barriers of cleanly laid contacts on III–V crystals, nearly all pure metals and two on an antimony-covered face, it was 0.30 eV off (root mean square), and 0.19 eV too low on average. The difference between two contacts on one crystal was 0.22 eV off, which is worse than the 0.17 eV of predicting none, though the difference between two semiconductors under one metal did beat that. These compounds, the ordered alloys and interface energies are unchecked. So these values are this method's, and aren't known to be a real contact's.", "properties": {}}, "notes": ["every interface is clean and at 0 K; the search lets the outer 3 to 4 Å of each crystal mix, which for a reactive metal can take up most or all of the contact, as that may be only 11 Å thick", "the search is short and can miss the lowest arrangement, and the barriers have no image lowering or band bending", "the k-mesh is shifted to leave out the zone's centre, so states at a band's very edge aren't sampled; a negative barrier means that the Fermi level lies in the band, and its size is rough", "VASP supplied the band edges' small steps from the k-mesh to the true extrema, and the spin–orbit shift", "the two mixed elements' chemical potentials differ as the energies of formation of CdTe and ZnTe do, or as nearly as the contact allows", "CdZnTe₂ is an ordered crystal, which stands for the alloy with equal parts", "a parent compound's calculated gap is 0.2 to 0.4 eV too narrow, so this crystal's is probably narrower than the real alloy's", "the comparison with measurements above has no II–VI crystal; in a separate one, electron barriers on ZnS, ZnTe and CdTe were nearly 0.4 eV too low"], "caution": "Some of these results are doubtful; see the notes after them.", "electron_barrier_eV": 0.68, "hole_barrier_eV": 0.8, "hse06_band_gap_eV": 1.48, "interface_energy_J_per_m2": 1.0, "interface_energy_with_no_reservoir_J_per_m2": 1.64, "values_are": "means over the cells", "cells_without_a_result": 0, "barrier_standard_error_eV": 0.2, "barrier_standard_error_is": "from these cells' scatter", "chemical_potentials_against_the_elements_eV": {"Cd": -0.56, "Zn": -0.56, "Te": -0.56, "Ti": -0.71, "Al": -0.36}, "cells": [{"contact_face": "(010)", "contact_strains_percent": [2.1, 0.1], "area_angstrom2": 79.8, "formula": "Al50Cd16Te38Ti31Zn16", "electron_barrier_eV": 0.88, "hole_barrier_eV": 0.59, "interface_energy_J_per_m2": 0.95, "rough_electron_barriers_at_the_semiconductors_upper_and_lower_faces_from_the_field_in_its_middle_eV": [1.06, 0.71], "k_mesh": [4, 4, 1], "largest_force_eV_per_angstrom": 0.065, "relaxation_settled": true, "thickest_mixed_layer_angstrom": 0.0, "contact_atoms": 81, "contact_atoms_over_3.6_angstrom_from_the_semiconductors": 60, "structure_from_the_learned_potential": {"lattice_angstrom": [[8.936, 0.0, 0.0], [0.0, 8.936, 0.0], [-2.704, -1.294, 44.874]], "species": ["Ti", "Ti", "Ti", "Ti", "Ti", "Al", "Al", "Al", "Al", "Al", "Al", "Al", "Al", "Al", "Al", "Ti", "Ti", "Ti", "Ti", "Ti", "Te", "Te", "Ti", "Te", "Te", "Te", "Cd", "Cd", "Cd", "Cd", "Te", "Te", "Te", "Te", "Zn", "Zn", "Zn", "Zn", "Te", "Te", "Te", "Te", "Cd", "Cd", "Cd", "Cd", "Te", "Te", "Te", "Te", "Zn", "Zn", "Zn", "Zn", "Te", "Te", "Te", "Te", "Cd", "Cd", "Cd", "Cd", "Te", "Te", "Te", "Te", "Zn", "Zn", "Zn", "Zn", "Te", "Te", "Te", "Te", "Cd", "Cd", "Cd", "Cd", "Te", "Te", "Te", "Te", "Zn", "Zn", "Te", "Te", "Te", "Te", "Te", "Zn", "Zn", "Ti", "Ti", "Ti", "Ti", "Ti", "Al", "Al", "Al", "Al", "Al", "Al", "Al", "Al", "Al", "Al", "Ti", "Ti", "Ti", "Ti", "Ti", "Al", "Al", "Al", "Al", "Al", "Al", "Al", "Al", "Al", "Al", "Ti", "Ti", "Ti", "Ti", "Ti", "Al", "Al", "Al", "Al", "Al", "Al", "Al", "Al", "Al", "Al", "Ti", "Ti", "Ti", "Ti", "Ti", "Al", "Al", "Al", "Al", "Al", "Al", "Al", "Al", "Al", "Al"], "cartesian_positions_angstrom": [[0.466, 3.584, -17.615], [4.016, 5.339, -17.614], [7.613, 7.148, -17.606], [5.806, 1.776, -17.605], [2.242, 8.93, -17.579], [6.708, 4.462, -17.434], [3.132, 2.666, -17.388], [1.349, 6.26, -17.387], [8.498, 0.898, -17.364], [4.92, 8.027, -17.362], [8.482, 5.369, -15.591], [6.711, 8.929, -15.581], [4.938, 3.554, -15.586], [3.137, 7.119, -15.566], [1.348, 1.804, -15.566], [7.613, 2.716, -15.386], [5.813, 6.212, -15.385], [2.244, 4.464, -15.363], [3.997, 0.87, -15.315], [0.49, 8.06, -15.313], [5.894, 1.761, -13.338], [7.527, 7.186, -13.334], [6.712, 4.471, -13.318], [4.002, 5.283, -13.28], [0.486, 3.659, -13.276], [2.243, 8.935, -13.179], [1.918, 2.066, -11.153], [2.551, 6.869, -11.146], [6.86, 5.861, -10.733], [6.543, 3.071, -10.726], [4.202, 2.276, -9.371], [0.259, 6.66, -9.372], [4.618, 6.768, -9.242], [8.788, 2.167, -9.246], [0.001, -0.085, -7.83], [0.043, 4.441, -7.842], [4.469, 0.086, -7.829], [4.427, 4.494, -7.839], [6.702, 8.936, -6.376], [6.702, 4.468, -6.376], [2.234, 0.0, -6.376], [2.234, 4.468, -6.376], [6.702, 6.702, -4.653], [6.702, 2.234, -4.653], [2.234, 6.702, -4.653], [2.234, 2.234, -4.653], [8.936, 6.702, -2.929], [0.0, 2.234, -2.929], [4.468, 6.702, -2.929], [4.468, 2.234, -2.929], [0.0, 0.0, -1.464], [0.0, 4.468, -1.464], [4.468, 0.0, -1.464], [4.468, 4.468, -1.464], [6.702, 8.936, 0.0], [6.702, 4.468, 0.0], [2.234, 0.0, 0.0], [2.234, 4.468, 0.0], [6.702, 6.702, 1.724], [6.702, 2.234, 1.724], [2.234, 6.702, 1.724], [2.234, 2.234, 1.724], [8.936, 6.702, 3.447], [0.0, 2.234, 3.447], [4.468, 6.702, 3.447], [4.468, 2.234, 3.447], [0.0, 0.0, 4.912], [0.0, 4.468, 4.912], [4.468, 0.0, 4.912], [4.468, 4.468, 4.912], [6.702, 8.936, 6.376], [6.702, 4.468, 6.376], [2.234, 0.0, 6.376], [2.234, 4.468, 6.376], [6.713, 6.7, 8.172], [6.705, 2.234, 8.095], [2.245, 6.701, 8.13], [2.244, 2.234, 8.075], [0.018, 2.394, 9.789], [4.459, 2.095, 9.8], [4.447, 6.945, 9.937], [0.04, 6.476, 9.954], [0.27, 0.002, 10.48], [4.202, 4.49, 10.5], [3.18, 4.772, 13.095], [1.247, 8.7, 13.101], [6.677, 6.738, 13.202], [8.441, 3.158, 13.329], [4.921, 1.375, 13.336], [0.564, 5.929, 13.353], [3.849, 7.543, 13.37], [8.476, 7.631, 15.226], [4.883, 5.845, 15.229], [1.34, 4.081, 15.241], [3.079, 0.462, 15.248], [6.679, 2.274, 15.278], [0.41, 1.404, 15.459], [4.006, 3.145, 15.46], [7.566, 4.953, 15.467], [5.79, 8.532, 15.471], [2.211, 6.738, 15.586], [2.209, 2.273, 17.262], [7.574, 0.486, 17.274], [5.783, 4.06, 17.275], [4.021, 7.647, 17.32], [0.4, 5.833, 17.319], [1.319, 8.528, 17.495], [3.106, 4.953, 17.496], [6.68, 6.74, 17.503], [8.467, 3.167, 17.529], [4.891, 1.38, 17.529], [0.428, 1.38, 19.387], [3.998, 3.171, 19.387], [2.212, 6.743, 19.384], [7.57, 4.957, 19.39], [5.791, 8.529, 19.39], [3.103, 0.488, 19.397], [6.681, 2.275, 19.401], [4.893, 5.847, 19.394], [1.323, 4.061, 19.397], [8.468, 7.638, 19.393], [1.322, 8.529, 21.272], [4.896, 1.379, 21.271], [3.109, 4.953, 21.273], [8.471, 3.167, 21.272], [6.683, 6.741, 21.271], [2.216, 2.273, 21.467], [5.787, 4.062, 21.467], [4.002, 7.635, 21.462], [0.428, 5.85, 21.462], [7.578, 0.486, 21.466], [0.429, 1.378, 23.313], [4.002, 3.167, 23.313], [2.215, 6.742, 23.313], [7.576, 4.958, 23.312], [5.79, 8.529, 23.313], [3.111, 0.482, 23.506], [6.684, 2.274, 23.504], [4.895, 5.855, 23.506], [1.322, 4.064, 23.504], [8.472, 7.636, 23.506], [2.217, 2.271, 25.381], [5.79, 4.069, 25.381], [4.004, 7.638, 25.396], [0.428, 5.854, 25.394], [7.579, 0.487, 25.393], [4.898, 1.382, 25.385], [8.471, 3.17, 25.375], [6.686, 6.752, 25.391], [3.108, 4.958, 25.386], [1.321, 8.523, 25.391]]}, "structure_relaxed_in_r2scan": {"lattice_angstrom": [[8.936, 0.0, 0.0], [0.0, 8.936, 0.0], [-2.708, -1.294, 44.893]], "species": ["Ti", "Ti", "Ti", "Ti", "Ti", "Al", "Al", "Al", "Al", "Al", "Al", "Al", "Al", "Al", "Al", "Ti", "Ti", "Ti", "Ti", "Ti", "Te", "Te", "Ti", "Te", "Te", "Te", "Cd", "Cd", "Cd", "Cd", "Te", "Te", "Te", "Te", "Zn", "Zn", "Zn", "Zn", "Te", "Te", "Te", "Te", "Cd", "Cd", "Cd", "Cd", "Te", "Te", "Te", "Te", "Zn", "Zn", "Zn", "Zn", "Te", "Te", "Te", "Te", "Cd", "Cd", "Cd", "Cd", "Te", "Te", "Te", "Te", "Zn", "Zn", "Zn", "Zn", "Te", "Te", "Te", "Te", "Cd", "Cd", "Cd", "Cd", "Te", "Te", "Te", "Te", "Zn", "Zn", "Te", "Te", "Te", "Te", "Te", "Zn", "Zn", "Ti", "Ti", "Ti", "Ti", "Ti", "Al", "Al", "Al", "Al", "Al", "Al", "Al", "Al", "Al", "Al", "Ti", "Ti", "Ti", "Ti", "Ti", "Al", "Al", "Al", "Al", "Al", "Al", "Al", "Al", "Al", "Al", "Ti", "Ti", "Ti", "Ti", "Ti", "Al", "Al", "Al", "Al", "Al", "Al", "Al", "Al", "Al", "Al", "Ti", "Ti", "Ti", "Ti", "Ti", "Al", "Al", "Al", "Al", "Al", "Al", "Al", "Al", "Al", "Al"], "cartesian_positions_angstrom": [[0.472, 3.594, -17.625], [4.008, 5.332, -17.626], [7.618, 7.15, -17.622], [5.799, 1.777, -17.619], [2.238, 8.932, -17.598], [6.708, 4.464, -17.432], [3.127, 2.664, -17.35], [1.353, 6.263, -17.351], [8.499, 0.903, -17.344], [4.917, 8.024, -17.347], [8.488, 5.379, -15.582], [6.709, 8.931, -15.573], [4.927, 3.55, -15.578], [3.128, 7.116, -15.552], [1.352, 1.812, -15.55], [7.629, 2.706, -15.397], [5.789, 6.223, -15.397], [2.24, 4.464, -15.375], [3.985, 0.863, -15.33], [0.498, 8.067, -15.329], [5.904, 1.752, -13.355], [7.509, 7.188, -13.349], [6.71, 4.472, -13.312], [4.006, 5.239, -13.264], [0.477, 3.693, -13.264], [2.241, 8.933, -13.19], [1.918, 2.081, -11.172], [2.555, 6.85, -11.172], [6.841, 5.852, -10.73], [6.565, 3.084, -10.732], [4.222, 2.265, -9.384], [0.248, 6.671, -9.383], [4.599, 6.774, -9.245], [8.808, 2.16, -9.247], [0.003, -0.089, -7.831], [0.046, 4.451, -7.849], [4.465, 0.09, -7.83], [4.422, 4.484, -7.848], [6.702, 8.936, -6.376], [6.702, 4.468, -6.376], [2.234, 0.0, -6.376], [2.234, 4.468, -6.376], [6.702, 6.702, -4.653], [6.702, 2.234, -4.653], [2.234, 6.702, -4.653], [2.234, 2.234, -4.653], [8.936, 6.702, -2.929], [0.0, 2.234, -2.929], [4.468, 6.702, -2.929], [4.468, 2.234, -2.929], [0.0, 0.0, -1.464], [0.0, 4.468, -1.464], [4.468, 0.0, -1.464], [4.468, 4.468, -1.464], [6.702, 8.936, 0.0], [6.702, 4.468, 0.0], [2.234, 0.0, 0.0], [2.234, 4.468, 0.0], [6.702, 6.702, 1.724], [6.702, 2.234, 1.724], [2.234, 6.702, 1.724], [2.234, 2.234, 1.724], [8.936, 6.702, 3.447], [0.0, 2.234, 3.447], [4.468, 6.702, 3.447], [4.468, 2.234, 3.447], [0.0, 0.0, 4.912], [0.0, 4.468, 4.912], [4.468, 0.0, 4.912], [4.468, 4.468, 4.912], [6.702, 8.936, 6.376], [6.702, 4.468, 6.376], [2.234, 0.0, 6.376], [2.234, 4.468, 6.376], [6.703, 6.701, 8.15], [6.701, 2.235, 8.082], [2.238, 6.701, 8.12], [2.236, 2.234, 8.06], [0.014, 2.388, 9.778], [4.455, 2.102, 9.784], [4.449, 6.98, 9.917], [0.024, 6.44, 9.922], [0.21, -0.028, 10.384], [4.254, 4.518, 10.397], [3.171, 4.738, 13.062], [1.259, 8.735, 13.062], [6.68, 6.74, 13.25], [8.428, 3.179, 13.39], [4.932, 1.356, 13.392], [0.692, 5.998, 13.382], [3.724, 7.473, 13.39], [8.509, 7.648, 15.24], [4.849, 5.833, 15.242], [1.348, 4.093, 15.282], [3.075, 0.454, 15.286], [6.678, 2.272, 15.328], [0.426, 1.402, 15.455], [3.996, 3.145, 15.452], [7.55, 4.961, 15.453], [5.808, 8.52, 15.454], [2.211, 6.74, 15.617], [2.211, 2.275, 17.252], [7.584, 0.484, 17.263], [5.774, 4.06, 17.262], [4.024, 7.645, 17.329], [0.398, 5.838, 17.327], [1.324, 8.522, 17.53], [3.102, 4.96, 17.529], [6.677, 6.741, 17.512], [8.464, 3.163, 17.538], [4.892, 1.383, 17.536], [0.426, 1.378, 19.387], [3.996, 3.17, 19.386], [2.212, 6.742, 19.409], [7.566, 4.956, 19.393], [5.791, 8.529, 19.393], [3.103, 0.487, 19.404], [6.678, 2.275, 19.4], [4.894, 5.851, 19.402], [1.321, 4.061, 19.403], [8.464, 7.633, 19.4], [1.313, 8.535, 21.281], [4.89, 1.385, 21.27], [3.108, 4.951, 21.281], [8.469, 3.167, 21.273], [6.681, 6.743, 21.272], [2.213, 2.273, 21.479], [5.788, 4.062, 21.479], [3.996, 7.635, 21.474], [0.428, 5.852, 21.474], [7.57, 0.488, 21.479], [0.423, 1.382, 23.328], [4.0, 3.167, 23.328], [2.211, 6.742, 23.332], [7.573, 4.958, 23.327], [5.786, 8.533, 23.326], [3.107, 0.482, 23.525], [6.677, 2.277, 23.525], [4.889, 5.854, 23.523], [1.322, 4.062, 23.52], [8.467, 7.639, 23.527], [2.21, 2.27, 25.399], [5.787, 4.068, 25.398], [3.998, 7.637, 25.415], [0.428, 5.85, 25.407], [7.571, 0.491, 25.408], [4.896, 1.381, 25.404], [8.467, 3.17, 25.388], [6.683, 6.75, 25.4], [3.102, 4.958, 25.403], [1.315, 8.524, 25.403]]}}, {"contact_face": "(110)", "contact_strains_percent": [5.5, -0.4], "area_angstrom2": 79.8, "formula": "Al38Cd16Te40Ti20Zn16", "electron_barrier_eV": 0.48, "hole_barrier_eV": 1.0, "interface_energy_J_per_m2": 1.05, "rough_electron_barriers_at_the_semiconductors_upper_and_lower_faces_from_the_field_in_its_middle_eV": [0.13, 0.82], "k_mesh": [4, 2, 1], "largest_force_eV_per_angstrom": 0.064, "relaxation_settled": true, "thickest_mixed_layer_angstrom": 0.0, "contact_atoms": 58, "contact_atoms_over_3.6_angstrom_from_the_semiconductors": 35, "structure_from_the_learned_potential": {"lattice_angstrom": [[4.468, 4.468, 0.0], [-8.936, 8.936, 0.0], [1.476, -4.698, 40.567]], "species": ["Al", "Al", "Al", "Al", "Al", "Al", "Ti", "Ti", "Ti", "Al", "Al", "Al", "Ti", "Ti", "Ti", "Al", "Al", "Te", "Te", "Te", "Te", "Te", "Te", "Cd", "Cd", "Cd", "Cd", "Te", "Te", "Te", "Te", "Zn", "Zn", "Zn", "Zn", "Te", "Te", "Te", "Te", "Cd", "Cd", "Cd", "Cd", "Te", "Te", "Te", "Te", "Zn", "Zn", "Zn", "Zn", "Te", "Te", "Te", "Te", "Cd", "Cd", "Cd", "Cd", "Te", "Te", "Te", "Te", "Zn", "Zn", "Zn", "Zn", "Te", "Te", "Te", "Te", "Cd", "Cd", "Cd", "Cd", "Te", "Te", "Te", "Te", "Zn", "Zn", "Zn", "Zn", "Te", "Te", "Te", "Te", "Te", "Te", "Ti", "Ti", "Al", "Al", "Al", "Al", "Al", "Al", "Al", "Al", "Al", "Ti", "Ti", "Ti", "Al", "Al", "Al", "Ti", "Ti", "Ti", "Al", "Al", "Al", "Al", "Al", "Al", "Al", "Al", "Al", "Ti", "Ti", "Ti", "Al", "Al", "Al", "Ti", "Ti", "Ti", "Al", "Al", "Al"], "cartesian_positions_angstrom": [[-1.648, 6.655, -17.417], [-4.639, 9.627, -17.369], [1.323, 3.634, -17.374], [-4.521, 6.763, -16.804], [-1.547, 3.729, -16.832], [-7.553, 9.728, -16.722], [-2.924, 11.281, -16.088], [-0.038, 8.398, -16.115], [2.974, 5.292, -16.071], [0.25, 5.54, -15.684], [-2.782, 8.47, -15.53], [-5.76, 11.471, -15.52], [-2.366, 5.612, -15.048], [-5.612, 8.749, -14.991], [0.356, 2.927, -14.926], [-2.516, 2.826, -14.596], [-8.442, 8.963, -14.392], [-4.873, 6.187, -14.099], [-3.847, 10.235, -13.633], [-0.872, 7.323, -13.552], [2.3, 4.186, -13.141], [-1.303, 4.031, -12.697], [-6.862, 8.811, -12.33], [2.112, 6.41, -11.083], [-2.239, 10.67, -10.974], [2.261, 2.27, -10.895], [-2.22, 7.875, -10.864], [-4.402, 6.722, -9.366], [-0.045, 6.674, -9.344], [-0.07, 2.214, -9.313], [-4.455, 11.188, -9.23], [0.043, 8.939, -7.865], [-4.491, 8.909, -7.831], [0.014, 0.023, -7.806], [-0.023, 4.451, -7.838], [-2.234, 8.936, -6.376], [-6.702, 8.936, -6.376], [2.234, 4.468, -6.376], [-2.234, 4.468, -6.376], [-2.234, 6.702, -4.653], [-6.702, 6.702, -4.653], [2.234, 2.234, -4.653], [2.234, 6.702, -4.653], [0.0, 6.702, -2.929], [-4.468, 6.702, -2.929], [-4.468, 11.169, -2.929], [0.0, 2.234, -2.929], [0.0, 8.936, -1.464], [-4.468, 8.936, -1.464], [0.0, 0.0, -1.464], [0.0, 4.468, -1.464], [-2.234, 8.936, 0.0], [-6.702, 8.936, 0.0], [2.234, 4.468, 0.0], [-2.234, 4.468, 0.0], [-2.234, 6.702, 1.724], [-6.702, 6.702, 1.724], [2.234, 2.234, 1.724], [2.234, 6.702, 1.724], [0.0, 6.702, 3.447], [-4.468, 6.702, 3.447], [-4.468, 11.169, 3.447], [0.0, 2.234, 3.447], [0.0, 8.936, 4.912], [-4.468, 8.936, 4.912], [0.0, 0.0, 4.912], [0.0, 4.468, 4.912], [-2.234, 8.936, 6.376], [-6.702, 8.936, 6.376], [2.234, 4.468, 6.376], [-2.234, 4.468, 6.376], [-2.244, 6.684, 8.049], [-6.737, 6.704, 8.068], [2.239, 2.238, 8.08], [2.274, 6.704, 8.102], [-4.476, 6.702, 9.762], [-0.026, 6.747, 9.796], [-4.479, 11.119, 9.862], [0.04, 2.337, 9.93], [-8.383, 8.962, 11.011], [-0.364, 8.97, 11.229], [-0.3, 4.64, 11.341], [-4.222, 8.874, 11.353], [-6.47, 8.195, 12.574], [-2.59, 4.658, 12.573], [-2.24, 8.74, 13.196], [0.572, 5.755, 13.935], [-5.249, 11.654, 13.986], [-0.047, 2.063, 14.144], [-4.815, 8.884, 14.696], [-2.218, 6.304, 14.72], [-2.258, 3.353, 15.043], [-7.717, 8.83, 15.124], [-4.886, 6.207, 15.308], [2.465, 4.586, 15.75], [-0.416, 7.867, 15.89], [-3.227, 10.672, 15.902], [-0.347, 4.853, 16.512], [-6.208, 10.742, 16.532], [-3.249, 7.848, 16.646], [-0.176, 1.972, 17.017], [-3.093, 4.926, 17.123], [-6.143, 7.98, 17.136], [1.546, 6.651, 17.625], [-4.423, 12.632, 17.645], [-1.398, 9.678, 17.734], [-1.216, 6.876, 18.291], [-4.197, 9.859, 18.301], [1.741, 3.885, 18.217], [-1.124, 3.979, 18.903], [-4.103, 6.968, 18.944], [-7.101, 9.956, 18.912], [-3.982, 4.088, 19.54], [-6.983, 7.087, 19.545], [-1.029, 1.115, 19.493], [0.564, 5.684, 20.139], [-2.407, 8.66, 20.178], [-5.396, 11.647, 20.137], [-2.294, 5.793, 20.8], [-5.274, 8.768, 20.79], [0.668, 2.827, 20.758], [-2.094, 3.025, 21.333], [-5.07, 5.995, 21.374], [-8.049, 8.989, 21.34], [-0.399, 7.697, 21.962], [-3.37, 10.659, 21.958], [2.575, 4.728, 21.943], [-0.296, 4.833, 22.566], [-3.272, 7.806, 22.586], [-6.239, 10.791, 22.537]]}, "structure_relaxed_in_r2scan": {"lattice_angstrom": [[4.468, 4.468, 0.0], [-8.936, 8.936, 0.0], [1.473, -4.713, 40.613]], "species": ["Al", "Al", "Al", "Al", "Al", "Al", "Ti", "Ti", "Ti", "Al", "Al", "Al", "Ti", "Ti", "Ti", "Al", "Al", "Te", "Te", "Te", "Te", "Te", "Te", "Cd", "Cd", "Cd", "Cd", "Te", "Te", "Te", "Te", "Zn", "Zn", "Zn", "Zn", "Te", "Te", "Te", "Te", "Cd", "Cd", "Cd", "Cd", "Te", "Te", "Te", "Te", "Zn", "Zn", "Zn", "Zn", "Te", "Te", "Te", "Te", "Cd", "Cd", "Cd", "Cd", "Te", "Te", "Te", "Te", "Zn", "Zn", "Zn", "Zn", "Te", "Te", "Te", "Te", "Cd", "Cd", "Cd", "Cd", "Te", "Te", "Te", "Te", "Zn", "Zn", "Zn", "Zn", "Te", "Te", "Te", "Te", "Te", "Te", "Ti", "Ti", "Al", "Al", "Al", "Al", "Al", "Al", "Al", "Al", "Al", "Ti", "Ti", "Ti", "Al", "Al", "Al", "Ti", "Ti", "Ti", "Al", "Al", "Al", "Al", "Al", "Al", "Al", "Al", "Al", "Ti", "Ti", "Ti", "Al", "Al", "Al", "Ti", "Ti", "Ti", "Al", "Al", "Al"], "cartesian_positions_angstrom": [[-1.641, 6.662, -17.451], [-4.649, 9.649, -17.43], [1.309, 3.659, -17.393], [-4.519, 6.781, -16.862], [-1.546, 3.77, -16.838], [-7.55, 9.728, -16.727], [-2.938, 11.279, -16.138], [-0.062, 8.424, -16.16], [2.95, 5.291, -16.07], [0.255, 5.584, -15.685], [-2.806, 8.486, -15.604], [-5.778, 11.484, -15.548], [-2.376, 5.681, -15.068], [-5.58, 8.744, -15.058], [0.375, 2.961, -14.918], [-2.506, 2.878, -14.627], [-8.419, 8.932, -14.396], [-4.934, 6.186, -14.175], [-3.916, 10.276, -13.68], [-0.821, 7.306, -13.586], [2.326, 4.153, -13.125], [-1.316, 4.0, -12.682], [-6.852, 8.807, -12.334], [2.11, 6.364, -11.083], [-2.22, 10.65, -10.984], [2.274, 2.25, -10.869], [-2.235, 7.907, -10.853], [-4.392, 6.703, -9.341], [-0.05, 6.665, -9.339], [-0.067, 2.214, -9.299], [-4.438, 11.193, -9.21], [0.042, 8.928, -7.875], [-4.49, 8.898, -7.844], [0.014, 0.027, -7.807], [-0.024, 4.455, -7.843], [-2.234, 8.936, -6.376], [-6.702, 8.936, -6.376], [2.234, 4.468, -6.376], [-2.234, 4.468, -6.376], [-2.234, 6.702, -4.653], [-6.702, 6.702, -4.653], [2.234, 2.234, -4.653], [2.234, 6.702, -4.653], [0.0, 6.702, -2.929], [-4.468, 6.702, -2.929], [-4.468, 11.169, -2.929], [0.0, 2.234, -2.929], [0.0, 8.936, -1.464], [-4.468, 8.936, -1.464], [0.0, 0.0, -1.464], [0.0, 4.468, -1.464], [-2.234, 8.936, 0.0], [-6.702, 8.936, 0.0], [2.234, 4.468, 0.0], [-2.234, 4.468, 0.0], [-2.234, 6.702, 1.724], [-6.702, 6.702, 1.724], [2.234, 2.234, 1.724], [2.234, 6.702, 1.724], [0.0, 6.702, 3.447], [-4.468, 6.702, 3.447], [-4.468, 11.169, 3.447], [0.0, 2.234, 3.447], [0.0, 8.936, 4.912], [-4.468, 8.936, 4.912], [0.0, 0.0, 4.912], [0.0, 4.468, 4.912], [-2.234, 8.936, 6.376], [-6.702, 8.936, 6.376], [2.234, 4.468, 6.376], [-2.234, 4.468, 6.376], [-2.257, 6.685, 8.061], [-6.746, 6.703, 8.091], [2.236, 2.238, 8.094], [2.274, 6.704, 8.112], [-4.479, 6.716, 9.763], [-0.032, 6.745, 9.778], [-4.487, 11.128, 9.872], [0.034, 2.349, 9.919], [-8.334, 8.99, 10.995], [-0.371, 8.97, 11.226], [-0.314, 4.653, 11.349], [-4.248, 8.883, 11.405], [-6.506, 8.119, 12.582], [-2.598, 4.629, 12.578], [-2.225, 8.755, 13.197], [0.585, 5.743, 13.905], [-5.286, 11.654, 13.955], [-0.067, 2.036, 14.138], [-4.817, 8.865, 14.68], [-2.232, 6.301, 14.694], [-2.245, 3.322, 15.076], [-7.754, 8.832, 15.125], [-4.867, 6.216, 15.265], [2.472, 4.586, 15.762], [-0.409, 7.857, 15.886], [-3.236, 10.674, 15.887], [-0.336, 4.866, 16.486], [-6.198, 10.748, 16.506], [-3.252, 7.842, 16.608], [-0.16, 1.98, 17.048], [-3.086, 4.93, 17.117], [-6.141, 7.983, 17.122], [1.539, 6.642, 17.615], [-4.434, 12.619, 17.636], [-1.402, 9.676, 17.716], [-1.213, 6.876, 18.31], [-4.185, 9.871, 18.31], [1.75, 3.905, 18.246], [-1.109, 3.972, 18.892], [-4.091, 6.981, 18.935], [-7.102, 9.973, 18.904], [-3.975, 4.086, 19.537], [-6.986, 7.108, 19.546], [-1.023, 1.12, 19.5], [0.565, 5.68, 20.156], [-2.411, 8.664, 20.194], [-5.396, 11.648, 20.15], [-2.308, 5.793, 20.794], [-5.284, 8.763, 20.816], [0.666, 2.818, 20.779], [-2.089, 3.025, 21.338], [-5.07, 6.002, 21.387], [-8.043, 8.994, 21.356], [-0.408, 7.713, 21.966], [-3.346, 10.683, 21.98], [2.592, 4.739, 21.945], [-0.296, 4.832, 22.572], [-3.266, 7.816, 22.602], [-6.231, 10.812, 22.572]]}}], "notes_on_the_results": {"notes": ["in cells 1 and 2 the two interfaces together are rich in the semiconductor's anions, as the search could choose among a face's endings and add atoms; a real contact with fewer to draw on could have another barrier", "at electron barriers under 0.16 eV the Fermi level is inside r²SCAN's own conduction band, whose electrons may hold the barrier up", "the search could add or remove atoms at the chemical potentials given, as if from a reservoir, and the interface energy includes what that gained; had the two crystals been their only source, with pure elements left over or the alloy's proportions shifted, the same cells would give 1.64 J/m², or less if those elements reacted in turn", "along (001) this ordered alloy is a stack of pure planes, and the search tried only three of each face's four endings, so which parent compound's layer meets the contact, and a surplus of up to a plane, may come from that limit or from only a slight preference"]}, "run_times": ["structure search with the learned potential PET-MAD, 2 runs (130 to 151 atoms): 1,029 to 1,082 s each on 16 vCPUs (AMD EPYC).", "r²SCAN relaxation in our DFT code, 2 runs (130 to 151 atoms): 164 to 221 s each on 16 vCPUs (AMD EPYC, Intel Xeon).", "r²SCAN single point in our DFT code (151 atoms): 502 s on 60 vCPUs (AMD EPYC).", "r²SCAN single point in our DFT code (130 atoms): 144 s on 16 vCPUs (Intel Xeon)."]}